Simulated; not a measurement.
{"formula": "P4S10", "space_group": "P-1", "property": "orbital make-up of the electronic states", "method": {"name": "r²SCAN+rVV10, with Löwdin's projections of the states", "program": "our DFT code", "known_error": "In our tests on 61 crystals, our DFT code and VASP agreed within 0.05 eV on a centre and 1 point on a share nine times in ten, but another choice of orbitals often changes a share by 10 to 60% of itself, and typically moves a centre by 0.1 eV, or by 0.3 for an early metal's d and 0.7 for a metal's p."}, "notes": ["Our DFT code projects the states on free atoms' orbitals, made orthogonal by Löwdin's method, and our own script averages over energy, so counts and shares are approximate.", "A shell's centre is the mean energy of the middle 80% of its filled states, over all its element's atoms, and its marks are the means around their 10% and 90% points. Its count includes its share of the bonds, so a formally empty shell has one too.", "Energies are from the valence-band top, and states are counted down to −17 eV. A shell may have gaps between its marks, so its centre is a mean and needn't be a level. Weight in a distant band can pull a mark far out, and the centre too.", "The shares of the highest filled and the lowest empty state are means over any states that are degenerate with them. Those within 0.3 eV can differ, since a flatter band nearby can outweigh that state.", "The rest of the states lies in shells that aren't named, such as most elements' outer s, or in no orbital, as between the atoms.", "The remaining notes are on the crystal's structure and ground state.", "In a crystal of molecules, the gap in r²SCAN+rVV10 was typically 35 to 45% narrower than by G₀W₀ in our tests."], "caution": "The crystal's structure or ground state is in some doubt; see the notes after the results.", "values": {"filled_shells": {"P 3p": {"electrons_per_atom": 2.8, "centre_eV": null, "lower_mark_eV": null, "upper_mark_eV": -2.9}, "S 3p": {"electrons_per_atom": 4.4, "centre_eV": -2.6, "lower_mark_eV": -7.0, "upper_mark_eV": -0.5}}, "shares_within_0.3_eV_of_the_valence_band_top_percent": {"S 3p": 95, "P 3p": 1, "the rest": 4}, "shares_within_0.3_eV_of_the_conduction_band_bottom_percent": {"S 3p": 53, "P 3p": 13, "the rest": 34}, "shares_of_the_highest_filled_state_percent": {"S 3p": 95, "P 3p": 1, "the rest": 4}, "shares_of_the_lowest_empty_state_percent": {"S 3p": 54, "P 3p": 13, "the rest": 33}}, "structure": {"cell": {"a": 9.062, "b": 9.178, "c": 9.206, "alpha": 92.58, "beta": 101.36, "gamma": 109.86}, "sites": [["P", "2i", 0.0933, 0.3397, 0.2853], ["P", "2i", 0.1819, 0.8464, 0.0403], ["P", "2i", 0.2563, 0.5836, 0.8136], ["P", "2i", 0.2692, 0.9387, 0.7014], ["S", "2i", 0.0093, 0.4866, 0.7122], ["S", "2i", 0.0224, 0.8403, 0.5968], ["S", "2i", 0.0643, 0.2508, 0.0627], ["S", "2i", 0.2077, 0.9287, 0.2425], ["S", "2i", 0.2868, 0.674, 0.0366], ["S", "2i", 0.2954, 0.0279, 0.9233], ["S", "2i", 0.3187, 0.43, 0.3749], ["S", "2i", 0.3445, 0.4221, 0.8075], ["S", "2i", 0.3738, 0.107, 0.5988], ["S", "2i", 0.3731, 0.7653, 0.6976]], "relaxed_in": "r²SCAN+rVV10", "starting_structure": "a calculated one from the Materials Project"}, "ground_state": {"method": "r²SCAN+rVV10", "program": "our DFT code", "energy_above_hull_meV_per_atom": 0, "magnetic_order": "none"}, "notes_on_the_results": {"notes": ["Part of P 3p lies far down, among the s bands, which pull its lower mark down to −13.5 eV, and can pull its centre too, which comes out at −7.55 eV, so neither is given as a value.", "The remaining notes are on the crystal's structure and ground state.", "Learned potentials relaxed some other structures of this formula and put them higher, and DFT didn't calculate them, so one may still be lower."]}, "run_times": {"this_property": ["Our DFT code, r²SCAN+rVV10 single point with density of states (28 atoms, 3×3×3 k-mesh, 7×7×7 k-mesh for the density of states): 1.8 min on 16 vCPUs (AMD EPYC)."]}}